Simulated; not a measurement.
{"formula": "WCo2Ir", "space_group": "Cmcm", "property": "magnetic ground state among collinear orders", "method": {"name": "r²SCAN", "program": "dft", "known_error": "On metals of V to Ni other than oxides and halides in our tests, it told rightly whether a magnet has a net moment or is an antiferromagnet in 82 of 96, made strong magnets' net moments 14% too large on average, and gave moments to 13 of 22 that have no magnetic order. Its competing phases and elements may have used any of our builds. Put on one zero, their energies agreed within 0.13 meV per atom in nine of ten, but about one magnetic run in fifty ended in another state."}, "notes": ["The moments are spins alone, and a site's is that within a sphere whose radius is about 0.4 of its atom's shortest bond.", "The values with spin–orbit coupling rest on a further run, with no atom moved and the spins started along c. All the others leave it out.", "r²SCAN puts the magnetic metals Cr, Fe and Co too low in energy beside many of their compounds, so one that has been made can seem unstable, most of all where that element is among its competing phases.", "Plain r²SCAN's moments in the antiferromagnetic metals that we tested were about right where the measured ones are large, but 1 to 2 μB too high where those are about 2 μB or less. Plain r²SCAN also gives moments, small or large, to many metals that have no magnetic order."], "caution": "Some of these results are doubtful; see the notes after them.", "structure": {"cell": {"a": 5.338, "b": 8.964, "c": 4.22}, "sites": [["W", "4c", 0, 0.1634, 0.25], ["Co", "8g", 0.2447, 0.921, 0.25], ["Ir", "4c", 0, 0.6617, 0.25]], "relaxed_in": "r²SCAN", "starting_structure": "a calculated one from the Open Quantum Materials Database"}, "values": {"magnetic_order": "antiferromagnetic", "kind_of_order_is_decided_in_this_method": true, "net_moment_μB_per_formula_unit": 0.0, "site_moments_μB": {"W": [0.12, -0.12], "Co": [1.26, -1.26], "Ir": [0.08, -0.08]}, "with_spin_orbit": {"sizes_of_spin_moments_μB": {"Co": 1.25}}, "without_it_on_the_same_k_points": {"sizes_of_spin_moments_μB": {"Co": 1.26}}, "list_of_orders": [{"order": "the ground state's order (spins opposed in none of the Co–Co pairs at 2.54 Å, none at 2.60 Å, none at 2.70 Å, none at 3.70 Å and all at 3.74 Å)", "energy_meV_per_magnetic_atom": -9.8}, {"order": "parallel spins", "energy_meV_per_magnetic_atom": 0}, {"order": "spins opposed in none of the Co–Co pairs at 2.54 Å, none at 2.60 Å, all at 2.70 Å, all at 3.70 Å and half at 3.74 Å", "energy_meV_per_magnetic_atom": 14.7}, {"order": "spins opposed in all of the Co–Co pairs at 2.54 Å, none at 2.60 Å, none at 2.70 Å, all at 3.70 Å and none at 3.74 Å", "energy_meV_per_magnetic_atom": 16.4}]}, "ground_state": {"method": "r²SCAN", "program": "dft", "energy_above_hull_meV_per_atom": 51}, "notes_on_the_results": {"notes": ["By their coarse meshes of k-points, the list's energies can be several meV off.", "Spins are parallel out to 3.64 Å, and opposed in half of the Co–Co pairs at 3.72 Å and in none at 4.22 Å. The spins form (010) layers 1.4 to 3.1 Å apart, two up and two down.", "This is the lowest state found from 15 collinear starts. The list's distances and energies, per Co, are from rougher runs with fewer k-points, on the structure relaxed from parallel spins. With the two compared states relaxed and with the full k-points, this state lies 11.7 meV per Co below parallel spins. The list leaves out further states, from +25 up."]}}